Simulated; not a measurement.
{"formula": "CuScO2", "space_group": "R-3m", "property": "Seebeck coefficient against doping and temperature", "of": {"carriers": "holes"}, "method": {"name": "Boltzmann equation at a constant relaxation time, on HSE06's bands with spin–orbit coupling, as our own script fitted them to its levels and r²SCAN's", "program": "The DFT code and BoltzTraP2 26.3.1", "known_error": "In our only tests with gaps over 1 eV in r²SCAN, on three oxides and TiCoSb, whose gaps reach 2.2 eV, it fell short of all 14 measured coefficients, typically by a third."}, "notes": ["BoltzTraP2 interpolated the bands from 482 k-points that symmetry leaves distinct, and misses further points near the edges by about 1 meV.", "Each mass is that of one parabolic band with as many holes and the same conductivity or Seebeck coefficient.", "The values without an axis are for grains of all orientations side by side.", "While one sign of carrier conducts, the coefficient depends on how the relaxation time changes with energy, and not on its length. The second set of values has scattering in proportion to the density of states, which in doped crystals missed measurements by more, nearly always falling short, and sometimes had the wrong sign.", "Doping only moves the Fermi level in the static crystal's bands, which is crude at 10²¹ per cm³. Phonon drag and polarons are left out, and whether the crystal can be so doped or so heated isn't calculated.", "The remaining notes are on the crystal's structure and ground state.", "r²SCAN binds monovalent Cu in oxides too weakly against divalent Cu and the metal, by about 0.1 eV for each Cu atom in our test against measurement. So it makes Cu₂O unstable against CuO and Cu, though the real one is stable.", "r²SCAN puts Cu's and Ag's filled d levels too high, so such a compound's gap is typically 0.8 to 1.5 eV too narrow, and can close."], "caution": "Some of these results are doubtful; see the notes after them.", "values": {"net_doping_per_cm3": [1e+18, 1e+19, 1e+20, 1e+21], "seebeck_coefficient_microvolt_per_K": {"300 K": [794, 596, 397, 200], "600 K": [846, 648, 449, 249], "900 K": [872, 673, 475, 275]}, "seebeck_coefficient_with_scattering_by_density_of_states_microvolt_per_K": {"300 K": [785, 587, 389, 195], "600 K": [856, 658, 460, 263], "900 K": [906, 708, 510, 313]}, "seebeck_coefficient_by_axis_microvolt_per_K": {"a": {"300 K": [793, 594, 396, 199], "600 K": [846, 648, 449, 250], "900 K": [872, 674, 476, 276]}, "c": {"300 K": [813, 614, 416, 212], "600 K": [841, 643, 444, 241], "900 K": [860, 661, 462, 262]}}, "conductivity_over_relaxation_time_1e18_per_ohm_m_s": {"300 K": [0.011, 0.11, 1.1, 11], "600 K": [0.012, 0.12, 1.2, 12], "900 K": [0.012, 0.12, 1.2, 12]}, "conductivity_over_relaxation_time_by_axis_1e18_per_ohm_m_s": {"a": {"300 K": [0.016, 0.16, 1.6, 16], "600 K": [0.017, 0.17, 1.7, 17], "900 K": [0.017, 0.17, 1.7, 17]}, "c": {"300 K": [0.002, 0.02, 0.2, 2.2], "600 K": [0.0022, 0.022, 0.22, 2.3], "900 K": [0.0022, 0.022, 0.22, 2.1]}}, "fermi_level_below_the_valence_band_top_eV": {"300 K": [-0.18, -0.12, -0.06, 0.01], "600 K": [-0.4, -0.28, -0.16, -0.03], "900 K": [-0.63, -0.45, -0.27, -0.08]}, "conductivity_mass_in_electron_masses": {"300 K": [2.6, 2.6, 2.6, 2.5], "600 K": [2.4, 2.4, 2.4, 2.4], "900 K": [2.4, 2.4, 2.4, 2.4]}, "seebeck_mass_in_electron_masses": {"300 K": [10, 10, 10, 9.6], "600 K": [7.7, 7.7, 7.6, 7.3], "900 K": [6.2, 6.2, 6.2, 6.0]}, "highest_power_factor_over_relaxation_time_1e10_W_per_m_K2_s": {"300 K": 46, "600 K": 74, "900 K": 90}, "doping_at_that_power_factor_per_cm3": {"300 K": 1e+21, "600 K": 1e+21, "900 K": 1e+21}, "seebeck_coefficient_at_that_power_factor_microvolt_per_K": {"300 K": 200, "600 K": 249, "900 K": 275}, "gap_of_these_bands_eV": 3.58}, "structure": {"cell": {"a": 3.216, "c": 17.031}, "sites": [["Cu", "3a", 0, 0, 0], ["Sc", "3b", 0, 0, 0.5], ["O", "6c", 0, 0, 0.107]], "relaxed_in": "r²SCAN", "starting_structure": "a measured one from the Crystallography Open Database"}, "ground_state": {"method": "r²SCAN", "program": "dft", "energy_above_hull_meV_per_atom": 12, "magnetic_order": "none"}, "notes_on_the_results": {"notes": ["The bands are r²SCAN's, corrected by a fit to HSE06's own levels at 64 k-points. Near the edges the fit misses a point that is left out of it by about 6 meV, on average.", "The bands have a gap of 3.58 eV, against a gap of 2.45 eV in r²SCAN with spin–orbit coupling.", "Within 0.3 eV of their top, the valence bands have maxima at a point near k = (0.35, 0.3, 0.5) (2 valleys). Here k is in the reciprocal axes of the conventional cell. Valleys with a barrier of under 15 meV between them count as one.", "The highest power factor is sought among the dopings of 10¹⁷ to 10²¹ per cm³ that give the coefficient the carriers' own sign, and leave the Fermi level within 0.5 eV of the gap. At 300, 600 and 900 K it is still rising at one of those limits."]}, "run_times": {"this_property": ["r²SCAN+SOC single point with band energies, 7 runs (4 atoms, 196 k-points): from 6 s (bands at 22 k-points) to 19 s (bands at 138 k-points) on 4 vCPUs (AMD EPYC), summing to 93 s.", "Gaussian-process model of a hybrid's correction to the bands, 3 runs: 1 to 2 s each on 4 vCPUs (AMD EPYC), summing to 5 s.", "HSE06+SOC single point with band energies, 2 runs (4 atoms, 108 k-points, light settings): 2.2 min (bands at 28 k-points) and 2.7 min (bands at 20 k-points) on 16 vCPUs (AMD EPYC).", "BoltzTraP2, band interpolation and Boltzmann transport (4 atoms, 4 bands, 482 irreducible k-points): 9 s on 4 vCPUs (AMD EPYC).", "BoltzTraP2, band interpolation and search for valleys (4 atoms, 4 bands, 482 irreducible k-points): 7 s on 4 vCPUs (AMD EPYC).", "Together these used 86 vCPU-minutes."]}}